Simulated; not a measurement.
{"material": "amorphous SiO₂/largely crystalline HfO₂ with an oxide layer of 75% Sn and 25% Ti", "family": "dipole layers between amorphous silica and largely crystalline hafnia", "design": {"dopant": "Ti", "codopant": "Sn", "share": 75}, "added_cations_1e14_per_cm2": {"Sn": 5.44, "Ti": 1.81}, "method": "Learned potentials made this structure. NEP89 quenched the two films, and PET-MAD relaxed them, and then, with every mass set to 25 u, melted the middle of the stack at 5000 K, held it at 3200 K for 4.5 ps, cooled it to 1400 K in 9 ps and then to 100 K, and relaxed it. r²SCAN at 500 eV (PAW, Γ point, dipole correction) then relaxed it for up to 12 steps, towards 0.12 eV/Å. Atoms tagged 0 stayed where the potentials put them, and those tagged 2 moved as one body. The undoped stacks' and crystalline oxides' values were calculated beforehand in the DFT code, with the same PAW files. A threshold shift is the vacuum step of a blank, which is the same stack with a layer of HfO₂, less this stack's.", "check_against_measurements": "This method missed its check: for six elements, differences between mean shifts were 0.32 V off, where 0.25 was allowed and predicting no change gives 0.44. That supports a large change's direction, and not its size. The other quantities are unchecked. No measured shift was compared for Sn. Measured with Ti alone, in other stacks: about +0.25 V for 1 nm of its oxide (Maeng et al., Applied Physics Letters 96, 082905, 2010).", "limits": "There is no silicon channel, gate metal or fixed charge, and the layer was put at the interface by hand. The potentials have no explicit long-range electrostatics. PET-MAD's energies favour large dipoles more than r²SCAN's do, so it probably exaggerates differences between layers. The slab's free faces can set its gap. The melt's height is fixed by an assumed volume for each oxide, which the added thickness mostly repeats.", "note": "This is one small glass. Its step scatters from glass to glass by 0.6 to 1.2 V, depending on the layer, so only the mean of many is a prediction. A state's shares are as the DFT code divides it among the atoms, and another division would give other shares.", "zero_of_the_shifts": "The blank only adds HfO₂ to HfO₂, which should shift nothing, yet its vacuum step lies 0.26 ± 0.05 V from that of the stack with no layer, for an unknown cause. So the zero of these shifts is unsure by about that much, and those from the blank were mostly more negative than the measured ones. This layer's mean shift is negative from the blank and positive from the stack with no layer, so the calculation doesn't show which way it moves a threshold.", "threshold_shift_of_all_cells_V": {"mean": -0.177, "standard_error": 0.064, "cells": 120, "mean_from_the_stack_with_no_layer": 0.059}, "r2SCAN": {"vacuum_step_hafnia_less_silica_eV": -1.641, "slab_gap_eV": 3.211, "highest_filled_state_shares": {"Si": 0.0, "O": 0.95, "Hf": 0.04, "Sn": 0.0, "Ti": 0.0}, "lowest_empty_state_shares": {"Si": 0.0, "O": 0.49, "Hf": 0.1, "Sn": 0.33, "Ti": 0.08}, "threshold_shift_V": 0.161, "largest_force_left_eV_per_angstrom": 0.062, "dopants": {"Sn": {"effective_coordination_number": 5.1, "oxygen_bond_angstrom": 2.027, "share_of_its_oxygens_on_Si": 0.26, "share_of_its_oxygens_on_Hf": 0.56}, "Ti": {"effective_coordination_number": 4.35, "oxygen_bond_angstrom": 1.888, "share_of_its_oxygens_on_Si": 0.11, "share_of_its_oxygens_on_Hf": 0.11}}, "Si_O_Si_bridges": 43, "oxygens_on_one_Si": 10, "O_O_bonds": 0}, "structure_from_the_learned_potentials": {"cell_angstrom": [10.5, 10.5, 29.0], "elements": "Si O Si O O O O O O Si O O Si O O O Si O O O Si O O O Si O O O O O Si O Si Si Si Si Si Si O O O O O Si Si O O O Si O O Si O Si Si O O Si O Si O O O O Si O O O O O Si O O Hf O O O O O O O O Hf Hf O Hf O O Hf O O O O O O O O O Hf Hf Hf Hf Hf Hf Hf O Hf O O O O O Hf Hf Hf Hf O O O Hf O O O Hf O O O Hf O O O O O Hf Hf O O O O Hf O Hf O O O O O Sn Sn O O O Sn O O Sn Ti O Sn O O O O O O Ti O Sn", "tags": "001010011000010001111111000001010000111000110110110101100110010001101110211221221112112121212112221212111221111211212211222211222212122112121221111111111111111111111111", "positions_angstrom": [[4.132, 8.754, 5.821], [2.688, 8.373, 5.119], [0.626, 9.015, 12.795], [7.721, 10.191, 6.182], [7.881, 8.473, 12.432], [3.812, 10.216, 6.429], [1.936, 1.716, 5.94], [4.903, 2.052, 10.108], [4.023, 8.848, 12.298], [5.612, 3.394, 6.533], [0.353, 2.418, 8.029], [10.269, 0.332, 6.536], [8.254, 7.881, 8.357], [9.426, 2.93, 10.178], [8.756, 3.938, 7.792], [3.432, 5.638, 8.239], [9.342, 2.672, 8.623], [2.248, 1.767, 10.664], [2.849, 6.452, 18.28], [7.064, 3.88, 10.468], [4.297, 8.855, 10.706], [3.812, 5.28, 13.53], [5.929, 3.934, 13.652], [0.887, 10.315, 11.84], [0.407, 1.832, 6.491], [3.043, 1.366, 8.209], [9.001, 9.326, 8.339], [4.945, 4.82, 6.11], [0.233, 7.231, 5.441], [0.332, 7.677, 11.89], [9.237, 6.753, 5.879], [3.487, 7.702, 9.893], [8.638, 3.799, 6.165], [2.546, 6.866, 8.864], [3.883, 5.871, 6.684], [1.753, 7.31, 5.967], [8.367, 8.759, 13.981], [8.621, 4.038, 11.045], [3.818, 10.228, 10.064], [9.83, 2.774, 5.664], [2.514, 5.866, 5.789], [5.71, 3.415, 8.137], [9.875, 9.369, 13.753], [1.539, 1.298, 12.052], [7.04, 8.724, 5.963], [9.511, 5.422, 10.985], [10.386, 4.492, 14.168], [8.46, 1.379, 8.145], [5.61, 3.476, 9.746], [0.484, 2.413, 12.589], [4.424, 7.41, 6.709], [7.101, 7.777, 11.209], [5.634, 8.903, 5.159], [0.478, 6.21, 11.144], [9.823, 3.087, 13.517], [9.16, 6.843, 7.502], [8.917, 5.226, 5.452], [3.504, 1.269, 9.764], [8.024, 7.467, 9.89], [3.354, 1.25, 6.64], [6.888, 8.104, 7.485], [7.262, 1.495, 16.566], [7.098, 3.296, 5.868], [4.581, 2.198, 6.129], [8.854, 0.055, 7.295], [1.941, 8.82, 13.777], [8.578, 3.495, 12.559], [1.863, 7.658, 7.586], [1.491, 5.311, 12.01], [5.894, 8.668, 10.579], [3.567, 8.882, 13.846], [8.114, 7.74, 5.216], [9.163, 1.51, 23.826], [9.073, 2.44, 16.612], [8.049, 5.054, 20.168], [6.354, 1.507, 23.877], [9.164, 5.012, 23.824], [8.12, 8.39, 20.206], [1.424, 3.259, 22.065], [3.919, 8.508, 23.828], [5.534, 6.652, 18.196], [0.088, 5.048, 19.999], [9.801, 6.051, 15.831], [10.458, 10.257, 23.453], [0.122, 1.548, 20.071], [4.131, 3.228, 19.767], [3.914, 1.515, 23.822], [5.922, 8.605, 16.628], [7.791, 1.509, 22.354], [5.273, 1.465, 20.091], [3.955, 6.758, 21.868], [0.157, 3.37, 18.022], [9.17, 8.51, 23.827], [7.663, 10.158, 18.452], [2.789, 4.956, 20.251], [3.911, 5.012, 23.828], [6.353, 5.008, 23.878], [3.949, 3.266, 21.868], [6.721, 4.955, 18.598], [5.208, 6.759, 23.453], [6.652, 1.546, 18.601], [2.543, 5.01, 22.352], [9.475, 3.232, 19.821], [9.42, 6.787, 19.652], [4.187, 6.729, 19.808], [6.674, 3.259, 22.064], [10.461, 6.759, 23.449], [3.093, 8.38, 16.803], [5.24, 8.634, 19.753], [2.264, 10.24, 18.526], [2.705, 3.281, 18.265], [9.2, 3.258, 21.87], [1.523, 4.92, 18.587], [1.409, 1.588, 18.349], [7.791, 5.009, 22.353], [4.013, 10.344, 19.647], [9.203, 10.257, 21.869], [1.104, 5.01, 23.875], [0.237, 6.514, 17.805], [9.344, 10.396, 19.625], [1.104, 1.508, 23.881], [6.36, 8.51, 23.879], [6.677, 10.258, 22.061], [5.203, 3.259, 23.451], [1.246, 6.256, 15.354], [8.026, 3.205, 18.384], [6.679, 6.76, 22.067], [5.211, 10.257, 23.452], [1.427, 10.259, 22.065], [3.954, 10.256, 21.87], [0.002, 8.623, 19.282], [9.204, 6.76, 21.867], [5.546, 3.308, 18.258], [2.546, 8.51, 22.353], [2.54, 1.51, 22.354], [2.791, 1.57, 20.16], [5.344, 5.006, 20.082], [1.43, 6.761, 22.059], [4.123, 10.17, 14.76], [10.454, 3.258, 23.454], [4.845, 2.052, 15.474], [7.796, 8.509, 22.354], [1.11, 8.508, 23.876], [2.779, 8.352, 20.153], [4.843, 5.385, 16.088], [8.78, 4.465, 16.301], [6.565, 6.405, 11.842], [6.792, 8.361, 18.486], [5.247, 5.075, 12.207], [7.323, 9.818, 14.619], [9.438, 2.112, 14.718], [8.674, 7.409, 14.898], [1.842, 5.066, 13.916], [8.063, 6.735, 18.135], [4.303, 7.647, 14.594], [2.974, 1.463, 15.046], [4.484, 7.307, 16.378], [2.711, 1.177, 13.141], [1.749, 8.271, 18.291], [2.763, 3.537, 14.902], [1.606, 1.304, 16.369], [5.092, 0.344, 17.828], [1.217, 6.393, 9.703], [4.631, 4.581, 10.427], [8.05, 1.514, 20.222], [4.678, 4.001, 14.97], [9.888, 0.883, 17.831], [5.917, 0.098, 15.845]]}, "structure_after_r2SCAN": {"cell_angstrom": [10.5, 10.5, 29.0], "elements": "Si O Si O O O O O O Si O O Si O O O Si O O O Si O O O Si O O O O O Si O Si Si Si Si Si Si O O O O O Si Si O O O Si O O Si O Si Si O O Si O Si O O O O Si O O O O O Si O O Hf O O O O O O O O Hf Hf O Hf O O Hf O O O O O O O O O Hf Hf Hf Hf Hf Hf Hf O Hf O O O O O Hf Hf Hf Hf O O O Hf O O O Hf O O O Hf O O O O O Hf Hf O O O O Hf O Hf O O O O O Sn Sn O O O Sn O O Sn Ti O Sn O O O O O O Ti O Sn", "tags": "001010011000010001111111000001010000111000110110110101100110010001101110211221221112112121212112221212111221111211212211222211222212122112121221111111111111111111111111", "positions_angstrom": [[4.132, 8.754, 5.821], [2.688, 8.373, 5.119], [0.551, 8.859, 12.78], [7.721, 10.191, 6.182], [7.916, 8.375, 12.358], [3.812, 10.216, 6.429], [1.936, 1.716, 5.94], [4.852, 2.061, 10.122], [3.986, 8.704, 12.252], [5.612, 3.394, 6.533], [0.353, 2.418, 8.029], [10.269, 0.332, 6.536], [8.254, 7.881, 8.357], [9.404, 2.875, 10.181], [8.756, 3.938, 7.792], [3.432, 5.638, 8.239], [9.342, 2.672, 8.623], [2.177, 1.648, 10.626], [2.68, 6.042, 18.132], [7.032, 3.845, 10.458], [4.308, 8.819, 10.68], [3.718, 4.928, 13.434], [5.924, 3.771, 13.576], [0.797, 10.168, 11.835], [0.407, 1.832, 6.491], [3.043, 1.366, 8.209], [9.001, 9.326, 8.339], [4.945, 4.82, 6.11], [0.233, 7.231, 5.441], [0.246, 7.558, 11.851], [9.237, 6.753, 5.879], [3.492, 7.7, 9.856], [8.638, 3.799, 6.165], [2.546, 6.866, 8.864], [3.883, 5.871, 6.684], [1.753, 7.31, 5.967], [8.331, 8.523, 13.935], [8.584, 3.978, 11.028], [3.858, 10.216, 10.077], [9.83, 2.774, 5.664], [2.514, 5.866, 5.789], [5.71, 3.415, 8.137], [9.837, 9.158, 13.803], [1.486, 1.135, 12.001], [7.04, 8.724, 5.963], [9.459, 5.359, 10.942], [10.32, 4.206, 14.188], [8.46, 1.379, 8.145], [5.577, 3.466, 9.732], [0.433, 2.248, 12.542], [4.424, 7.41, 6.709], [7.081, 7.701, 11.171], [5.634, 8.903, 5.159], [0.44, 6.11, 11.109], [9.732, 2.856, 13.454], [9.16, 6.843, 7.502], [8.917, 5.226, 5.452], [3.486, 1.238, 9.759], [8.0, 7.393, 9.86], [3.354, 1.25, 6.64], [6.888, 8.104, 7.485], [7.125, 1.137, 16.454], [7.098, 3.296, 5.868], [4.581, 2.198, 6.129], [8.854, 0.055, 7.295], [1.873, 8.604, 13.72], [8.526, 3.397, 12.524], [1.863, 7.658, 7.586], [1.386, 5.182, 12.015], [5.901, 8.63, 10.563], [3.488, 8.622, 13.774], [8.114, 7.74, 5.216], [8.991, 1.098, 23.663], [8.932, 2.084, 16.472], [7.88, 4.67, 19.996], [6.182, 1.096, 23.713], [8.992, 4.6, 23.66], [7.937, 7.968, 20.051], [1.252, 2.847, 21.901], [3.747, 8.097, 23.664], [5.387, 6.29, 18.073], [-0.074, 4.636, 19.849], [9.651, 5.709, 15.713], [10.286, 9.845, 23.29], [-0.038, 1.146, 19.916], [3.968, 2.828, 19.606], [3.742, 1.103, 23.659], [5.802, 8.242, 16.498], [7.619, 1.098, 22.19], [5.105, 1.066, 19.949], [3.783, 6.346, 21.704], [-0.004, 2.963, 17.867], [8.997, 8.099, 23.664], [7.486, 9.769, 18.321], [2.623, 4.543, 20.089], [3.739, 4.6, 23.664], [6.181, 4.596, 23.714], [3.776, 2.854, 21.704], [6.559, 4.564, 18.425], [5.036, 6.347, 23.29], [6.496, 1.174, 18.477], [2.37, 4.598, 22.188], [9.318, 2.831, 19.672], [9.254, 6.378, 19.502], [4.021, 6.328, 19.649], [6.502, 2.848, 21.9], [10.288, 6.347, 23.285], [2.999, 7.999, 16.708], [5.068, 8.256, 19.59], [2.085, 9.827, 18.365], [2.547, 2.878, 18.107], [9.028, 2.846, 21.706], [1.365, 4.512, 18.439], [1.255, 1.182, 18.196], [7.618, 4.598, 22.19], [3.851, 9.946, 19.483], [9.031, 9.846, 21.706], [0.932, 4.598, 23.711], [0.081, 6.135, 17.703], [9.192, 10.003, 19.459], [0.931, 1.096, 23.717], [6.188, 8.099, 23.715], [6.505, 9.846, 21.898], [5.031, 2.848, 23.288], [1.126, 6.0, 15.318], [7.872, 2.817, 18.244], [6.507, 6.349, 21.903], [5.039, 9.846, 23.288], [1.255, 9.848, 21.902], [3.781, 9.844, 21.707], [-0.169, 8.234, 19.137], [9.031, 6.349, 21.704], [5.385, 2.915, 18.105], [2.374, 8.098, 22.19], [2.368, 1.098, 22.19], [2.62, 1.165, 19.987], [5.179, 4.608, 19.909], [1.258, 6.349, 21.896], [4.016, 9.876, 14.726], [10.282, 2.846, 23.29], [4.772, 1.773, 15.312], [7.623, 8.098, 22.191], [0.938, 8.096, 23.713], [2.6, 7.944, 19.993], [4.79, 5.058, 15.983], [8.62, 4.122, 16.193], [6.51, 6.366, 11.865], [6.645, 7.965, 18.352], [5.242, 4.986, 12.2], [7.242, 9.52, 14.584], [9.289, 1.809, 14.569], [8.588, 7.114, 14.77], [1.76, 4.819, 13.89], [7.916, 6.352, 17.962], [4.191, 7.323, 14.442], [2.888, 1.209, 14.971], [4.384, 6.959, 16.233], [2.687, 0.999, 13.058], [1.585, 7.859, 18.136], [2.667, 3.283, 14.88], [1.46, 0.944, 16.206], [4.916, -0.012, 17.672], [1.24, 6.336, 9.711], [4.618, 4.59, 10.406], [7.893, 1.122, 20.068], [4.616, 3.692, 14.843], [9.738, 0.479, 17.674], [5.798, -0.254, 15.753]]}, "run_times": ["melt and quench of 2 cells with the learned potential PET-MAD, 64 runs (168 atoms): 2,033 to 5,583 s each on 4 vCPUs (AMD EPYC, Intel Xeon).", "r²SCAN relaxation, 127 runs (168 atoms): 109 to 1,089 s each on 16 vCPUs (AMD EPYC, Intel Xeon).", "HSE06 single point, 3 runs (168 atoms): 490 to 1,494 s each on 16 vCPUs (AMD EPYC, Intel Xeon)."]}